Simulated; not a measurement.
{"formula": "CaC2", "space_group": "Immm", "property": "lattice thermal conductivity", "of": {"temperature_K": 300}, "method": {"name": "harmonic phonons by finite displacements in r²SCAN", "program": "Our DFT code for the forces and phonopy 4.13 for the interpolation, with our own scripts for the force constants and sums", "known_error": "In our tests of r²SCAN, 11 of 136 crystals with a measured structure had an imaginary mode, and in 7 crystals whose lowest mode was at 20i to 73i cm⁻¹, VASP's lay within 9 cm⁻¹ of it."}, "notes": ["Wavevectors q are in the reciprocal axes of the conventional cell.", "The remaining notes are on the crystal's structure and ground state.", "The gap in r²SCAN is typically 20 to 30% too narrow, by our tests."], "caution": "Some of these results are doubtful; see the notes after them.", "structure": {"cell": {"a": 3.779, "b": 4.87, "c": 5.33}, "sites": [["Ca", "2a", 0, 0, 0], ["C", "4h", 0, 0.1282, 0.5]], "relaxed_in": "r²SCAN", "starting_structure": "a calculated one from the Materials Project"}, "values": {"conductivity_W_per_m_K": null}, "ground_state": {"method": "r²SCAN", "program": "our DFT code", "energy_above_hull_meV_per_atom": 97, "magnetic_order": "none"}, "notes_on_the_results": {"notes": ["No conductivity was calculated, since the Boltzmann equation needs every phonon to be real.", "There are imaginary modes at 1 of the 18 wavevectors that were calculated. The lowest calculated mode is 39i cm⁻¹ at q = (1/2, 0, 1/2). It has 56% of its kinetic energy on C and 44% on Ca. C moves furthest. So the crystal would distort at 0 K, unless zero-point motion prevents it. Heat can make such a structure stable, which harmonic phonons can't show.", "The remaining notes are on the crystal's structure and ground state.", "Another structure of this formula, one from the Materials Project in space group C2/c, lies 7 meV per atom below the crystal."]}, "run_times": {"this_property": ["Our DFT code, r²SCAN single point, 60 runs: from 4 s (3 atoms, 8×8×8 k-mesh) to 45 s (12 atoms, 128 k-points) on 4 vCPUs, summing to 13 min.", "Our DFT code, r²SCAN DFPT permittivity and Born charges with their ground state (3 atoms, 7×7×7 k-mesh, further k-points of its own for the field's response): 6 s on 4 vCPUs (AMD EPYC).", "phonopy, phonon spectrum and thermal properties from given force constants (3 atoms): 2 s on 4 vCPUs (AMD EPYC).", "phonopy, phonon density of states from given force constants (3 atoms): 2 s on 4 vCPUs (AMD EPYC).", "Together these used 52 vCPU-minutes."]}}